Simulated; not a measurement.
{"series": "Scattering at the faces of TiSi2 (C54), with one adsorbed N in the cell", "what_changes": "the face", "about": "These values are gathered from the members' own records, and the series may have further members that aren't given here. A pair of members is compared in the methods that have both. The methods disagree on it if two put it in opposite orders, each by more than any stated margin, and it's otherwise too close to tell if one is within that margin. Signs are counted likewise. A percentage is null where the mean size is within the margin. Agreement between methods doesn't show that they're right.", "quantities": [{"quantity": "the defect's cross-section, in Å²", "methods_and_checks": ["Plane-wave PAW DFT in the DFT code gave the probabilities with which the face reflects each Bloch state at the Fermi level of a half-infinite crystal into each other one. Boltzmann's equation then gave what that costs a current along the face, with the crystal's own band velocities and one mean free path for all states. Nothing is fitted. Structures were relaxed in r²SCAN (with rVV10 under a sheet), in cells about 1 nm wide, but for steps and ordered layers. A learned potential first relaxed any defects and roughness, and annealed or melted any cover that was laid at random, which may have ordered. All methods share those structures. Faces and their endings were chosen by their geometry, and not by their energies. drift_lost is 0 for a face that keeps every electron's velocity along it, and 1 for a diffuse one, and it passes 1 where electrons are turned back. One minus it is the specularity that gives a thick film the same resistivity under Fuchs' boundary condition on this crystal's own Fermi surface. That isn't the one that the free-electron formula would fit, nor the share that keeps its wavevector. The added resistivity times the thickness is for one such face on a film that is much thicker than the mean free path, and doesn't depend on that path. Both are means over the current's directions in the face, unless one is named. A point defect's cross-section is the rise in drift_lost over the flat bare face's, times the area for each defect. The atoms are frozen. Left out are roughness on scales beyond the cell, any conduction by surface states or by a covering layer itself, collisions while an electron lingers at the face, and a thin film's own quantised bands. This method missed its lab check. The main method differed from 14 measured rises in resistivity of thin single-crystal films, of 6 elemental metals, by a factor of 1.8 on average (all too low), with a guessed roughness or cover and the other face diffuse. In the one magnet it was over fourfold too low. It differed from 12 measured effects of covering or roughening a face by a factor of 2.0 on average, and on differences between one metal's covers did hardly better than predicting none. Nearly all of those measurements are from one laboratory. No compound has a firm check. Earlier calculations of scattering at faces missed too. For adsorbates in eight small cells, a cutoff of 570 eV, a thicker slab and a denser self-consistent mesh each moved drift_lost by at most 1.5%, four times the summed k-points by at most 3% (but one bare face's by 7%), and a deeper and finer relaxation by at most 6%. Cells 1.5 times as wide moved it by at most 3% for four rough faces and by +13% for an oxidised one, and raised four lone adsorbates' cross-sections by 0 to 23%. A smearing of 0.2 eV can itself change a face's reflections. Quantum wave packets, in tight-binding models fitted to DFT, were run on wide unrelaxed films 4 to 10 nm thick, with a lifetime of 15 fs. Their rise over the bulk's resistivity was the following multiple of this model's for the same finite film: 1.07 to 1.4 for rough Cu(111) and Cu(100), 1.4 to 1.6 for rough Rh(111), 1.6 to 2.4 for rough Mo(100), 0.8 to 0.9 for flat Cu(111), 1.2 to 1.3 for flat Rh(111), and 1.6 to 1.9 for flat Mo(100). On flat Cu(100) they gave a rise of 2 to 4%, where this model gives under 0.5%."], "members": [{"member": "TiSi2(001)", "note": "It has one in each 157 Å². In this cell the flat bare face is reconstructed, with its outermost atoms 0.16 Å rms off the crystal's period. It may differ in another cell or when warm.", "r²SCAN": 21.6, "PBEsol": 20.5, "LAK": 22.7}, {"member": "TiSi2(010), ending in Si that lies 0.72 Å above the next layer, of Ti", "note": "It has one in each 163 Å². In this cell the flat bare face is reconstructed, with 4 of its atoms over 0.8 Å from any of the crystal's sites. It may differ in another cell or when warm.", "r²SCAN": 36.9, "PBEsol": 37.2, "LAK": 35.4}], "agreement": {"margin": 1.5, "all methods": {"on_each_member's_sign": {"agree": 2, "disagree": 0}, "on_each_pair's_order": {"agree": 1, "disagree": 0}}, "PBEsol against r²SCAN": {"on_each_member's_sign": {"agree": 2, "disagree": 0}, "on_each_pair's_order": {"agree": 1, "disagree": 0}, "mean_difference": -0.4, "mean_absolute_difference_as_percent_of_the_mean_size": 2.4, "mean_absolute_difference_in_changes_between_members_as_percent_of_their_mean_size": 9.2}, "LAK against r²SCAN": {"on_each_member's_sign": {"agree": 2, "disagree": 0}, "on_each_pair's_order": {"agree": 1, "disagree": 0}, "mean_difference": -0.2, "mean_absolute_difference_as_percent_of_the_mean_size": 4.4, "mean_absolute_difference_in_changes_between_members_as_percent_of_their_mean_size": 17.0}}}, {"quantity": "the rise in resistivity times thickness for one defect on each nm², in µΩ cm nm", "methods_and_checks": ["Plane-wave PAW DFT in the DFT code gave the probabilities with which the face reflects each Bloch state at the Fermi level of a half-infinite crystal into each other one. Boltzmann's equation then gave what that costs a current along the face, with the crystal's own band velocities and one mean free path for all states. Nothing is fitted. Structures were relaxed in r²SCAN (with rVV10 under a sheet), in cells about 1 nm wide, but for steps and ordered layers. A learned potential first relaxed any defects and roughness, and annealed or melted any cover that was laid at random, which may have ordered. All methods share those structures. Faces and their endings were chosen by their geometry, and not by their energies. drift_lost is 0 for a face that keeps every electron's velocity along it, and 1 for a diffuse one, and it passes 1 where electrons are turned back. One minus it is the specularity that gives a thick film the same resistivity under Fuchs' boundary condition on this crystal's own Fermi surface. That isn't the one that the free-electron formula would fit, nor the share that keeps its wavevector. The added resistivity times the thickness is for one such face on a film that is much thicker than the mean free path, and doesn't depend on that path. Both are means over the current's directions in the face, unless one is named. A point defect's cross-section is the rise in drift_lost over the flat bare face's, times the area for each defect. The atoms are frozen. Left out are roughness on scales beyond the cell, any conduction by surface states or by a covering layer itself, collisions while an electron lingers at the face, and a thin film's own quantised bands. This method missed its lab check. The main method differed from 14 measured rises in resistivity of thin single-crystal films, of 6 elemental metals, by a factor of 1.8 on average (all too low), with a guessed roughness or cover and the other face diffuse. In the one magnet it was over fourfold too low. It differed from 12 measured effects of covering or roughening a face by a factor of 2.0 on average, and on differences between one metal's covers did hardly better than predicting none. Nearly all of those measurements are from one laboratory. No compound has a firm check. Earlier calculations of scattering at faces missed too. For adsorbates in eight small cells, a cutoff of 570 eV, a thicker slab and a denser self-consistent mesh each moved drift_lost by at most 1.5%, four times the summed k-points by at most 3% (but one bare face's by 7%), and a deeper and finer relaxation by at most 6%. Cells 1.5 times as wide moved it by at most 3% for four rough faces and by +13% for an oxidised one, and raised four lone adsorbates' cross-sections by 0 to 23%. A smearing of 0.2 eV can itself change a face's reflections. Quantum wave packets, in tight-binding models fitted to DFT, were run on wide unrelaxed films 4 to 10 nm thick, with a lifetime of 15 fs. Their rise over the bulk's resistivity was the following multiple of this model's for the same finite film: 1.07 to 1.4 for rough Cu(111) and Cu(100), 1.4 to 1.6 for rough Rh(111), 1.6 to 2.4 for rough Mo(100), 0.8 to 0.9 for flat Cu(111), 1.2 to 1.3 for flat Rh(111), and 1.6 to 1.9 for flat Mo(100). On flat Cu(100) they gave a rise of 2 to 4%, where this model gives under 0.5%."], "members": [{"member": "TiSi2(001)", "note": "It has one in each 157 Å². In this cell the flat bare face is reconstructed, with its outermost atoms 0.16 Å rms off the crystal's period. It may differ in another cell or when warm.", "r²SCAN": 3.56, "PBEsol": 3.39, "LAK": 3.71}, {"member": "TiSi2(010), ending in Si that lies 0.72 Å above the next layer, of Ti", "note": "It has one in each 163 Å². In this cell the flat bare face is reconstructed, with 4 of its atoms over 0.8 Å from any of the crystal's sites. It may differ in another cell or when warm.", "r²SCAN": 7.15, "PBEsol": 7.21, "LAK": 6.86}], "agreement": {"margin": 0.2, "all methods": {"on_each_member's_sign": {"agree": 2, "disagree": 0}, "on_each_pair's_order": {"agree": 1, "disagree": 0}}, "PBEsol against r²SCAN": {"on_each_member's_sign": {"agree": 2, "disagree": 0}, "on_each_pair's_order": {"agree": 1, "disagree": 0}, "mean_difference": -0.055, "mean_absolute_difference_as_percent_of_the_mean_size": 2.1, "mean_absolute_difference_in_changes_between_members_as_percent_of_their_mean_size": 6.4}, "LAK against r²SCAN": {"on_each_member's_sign": {"agree": 2, "disagree": 0}, "on_each_pair's_order": {"agree": 1, "disagree": 0}, "mean_difference": -0.07, "mean_absolute_difference_as_percent_of_the_mean_size": 4.1, "mean_absolute_difference_in_changes_between_members_as_percent_of_their_mean_size": 12.3}}}]}